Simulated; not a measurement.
{"formula": "Sn2S3", "space_group": "P2_1/m", "property": "electronic permittivity and Born charges", "method": {"name": "HSE06 perturbation theory, with the ions held, on the structure from r²SCAN+rVV10", "program": "dft", "known_error": "In our tests of HSE06 on 19 crystals without moments, the electronic permittivity was typically 2% from the measured one, and at worst 35% too low."}, "notes": ["The indices and the reflectance, at normal incidence, hold well below the gap and above the vibrations, and the polarisability is by Clausius and Mossotti's relation. A single permittivity is a mean over directions, and the single index and the reflectance follow from the mean electronic permittivity. The principal indices are listed lowest first, and the birefringence is their spread.", "Tensors have x along a and y in the plane of a and b, and a Born tensor is that of the atom at its site's listed position, with a row for each direction of the field. An element's sites are numbered in the structure's order.", "The structure's stability wasn't tested in HSE06.", "The values leave out spin–orbit coupling."], "caution": "Some of these results are doubtful; see the notes after them.", "structure": {"cell": {"a": 7.651, "b": 3.755, "c": 8.511, "beta": 98.19}, "sites": [["Sn", "2e", 0.1163, 0.25, 0.3408], ["Sn", "2e", 0.6715, 0.25, 0.1319], ["S", "2e", 0.1152, 0.25, 0.8987], ["S", "2e", 0.5564, 0.25, 0.8297], ["S", "2e", 0.7972, 0.25, 0.4401]], "relaxed_in": "r²SCAN+rVV10", "starting_structure": "a calculated one from the Alexandria database"}, "values": {"electronic_permittivity": 9.23, "refractive_index": 3.04, "principal_refractive_indices": [2.8, 3.118, 3.181], "birefringence": 0.381, "reflectance_below_the_gap": 0.255, "electronic_polarisability_Å3_per_formula_unit": 21.2, "electronic_permittivity_tensor": [[8.14, 0, 0.68], [0, 10.1, 0], [0.68, 0, 9.43]], "born_charges_e": [{"site": "Sn1", "mean": 3.15, "tensor": [[2.04, 0, -0.13], [0, 3.78, 0], [0.1, 0, 3.62]]}, {"site": "Sn2", "mean": 4.6, "tensor": [[4.22, 0, 1.65], [0, 5.28, 0], [1.72, 0, 4.29]]}, {"site": "S1", "mean": -2.54, "tensor": [[-1.96, 0, -0.67], [0, -3.87, 0], [-0.74, 0, -1.78]]}, {"site": "S2", "mean": -2.5, "tensor": [[-2.52, 0, -0.46], [0, -2.85, 0], [-0.58, 0, -2.13]]}, {"site": "S3", "mean": -2.71, "tensor": [[-1.78, 0, -0.39], [0, -2.36, 0], [-0.5, 0, -4.0]]}]}, "ground_state": {"method": "r²SCAN+rVV10", "program": "dft", "energy_above_hull_meV_per_atom": 72, "magnetic_order": "none"}, "notes_on_the_results": {"notes": ["Light that passes straight through the layers has indices of 3.096 and 3.181, which differ by 0.085.", "Where the gap without exact exchange is narrow or closed, as it is here, HSE06's electronic permittivity can be far off.", "The remaining notes are on the crystal's structure and ground state.", "The crystal lies 72 meV per atom above another structure of this formula, a measured one (COD 9011236) in space group Pnma.", "At its size, the gap in r²SCAN+rVV10 is typically 20 to 40% too narrow, by our tests, and can be under half the real one."]}, "run_times": {"this_property": ["HSE06 single point (10 atoms, 36 k-points): 8 s on 16 vCPUs (AMD EPYC).", "HSE06 DFPT permittivity and Born charges with their ground state (10 atoms, 36 k-points, 360-point k-mesh for the field's response in a reduced basis, 1,120-point k-mesh for the sum of the electric susceptibility, 16-point k-mesh for the exact exchange in that response): 41 min on 32 vCPUs (Intel Xeon).", "Together these used 22 vCPU-hours."]}}